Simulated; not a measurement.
{"formula": "Y2Te3", "space_group": "R-3m", "property": "point defect", "of": {"defect": "Sb on Te's site", "site": ["Te", "3a", 0, 0, 0]}, "method": {"name": "r²SCAN+rVV10 supercell at one k-point, searched from several starting structures in PBEsol, corrected for its size, and set against HSE06's band edges", "program": "VASP 6.6.1, with our DFT code for the band edges and the permittivity, and pydefect 0.10.1 for the correction", "known_error": "Twenty-four acceptors' levels were 0.26 eV from measured ones on average, and mostly too deep; formation energies were 0.5 eV off for Schottky and Frenkel pairs, nearly all in halides, and a like calculation of neutral oxygen vacancies was 0.8 eV off."}, "notes": ["Only the nearest neighbours are listed, so longer bonds may be left out.", "The remaining notes are on the crystal's structure and ground state.", "The gap in r²SCAN+rVV10 is typically 20 to 30% too narrow, by our tests.", "With spin–orbit coupling a gap in r²SCAN+rVV10 is usually too narrow, so it needn't be nearer the real one than the gap without."], "caution": "Some of these results are doubtful; see the notes after them.", "values": {"host_band_gap_eV": 1.51, "stable_charges": [0, -1], "transition_levels": [{"charges": "0/-1", "above_valence_band_eV": 0.05, "below_conduction_band_eV": 1.46, "kind": "shallow acceptor"}], "formation_energy_with_fermi_level_at_valence_band_top_eV": {"+1": 1.8, "0": 1.46, "-1": 1.51}, "formation_energy_with_fermi_level_in_mid_gap_eV": 0.75, "growth_for_these_energies": {"favours_the_defect": "most", "chemical_potentials_from_elements_at_0_K_eV": {"Sb": -0.21, "Te": -0.62}, "in_equilibrium_with": ["solid Y₃Te₄ (structure by analogy)", "solid YSbTe (structure by analogy)"]}}, "structure": {"cell": {"a": 4.365, "c": 31.413}, "sites": [["Y", "6c", 0, 0, 0.3969], ["Te", "3a", 0, 0, 0], ["Te", "6c", 0, 0, 0.2196]], "relaxed_in": "r²SCAN+rVV10", "starting_structure": "a calculated one from the Alexandria database"}, "ground_state": {"method": "r²SCAN+rVV10", "program": "our DFT code", "energy_above_hull_meV_per_atom": 74, "magnetic_order": "none"}, "notes_on_the_results": {"notes": ["Charges from +1 to −1 were calculated, in a supercell of 50 atoms whose images lie 11.5 Å apart. There, at one mean-value k-point, away from Γ, VASP relaxed ten defect structures with PBEsol, and then, with r²SCAN+rVV10, the best at each charge that the defect held. A relaxation stops, often at its first step in the second functional, once it is predicted to gain under 4 meV more in the first or 8 meV in the second, and that gain is counted. One that runs out of steps may have up to 50 meV left. The size correction (after Kumagai and Oba) uses a static permittivity of 7.7 to 17.2 by axis. Of two sites it is on the one that is lowest at a charge of −1, by 0.98 eV in PBEsol. Its other charges were started only there, and on another site its levels may differ.", "Aligned by the mean electrostatic potential, HSE06's valence-band top lies 0.20 eV below r²SCAN+rVV10's, and its conduction-band bottom 0.10 eV above r²SCAN+rVV10's, whose gap is 1.22 eV with the supercell's settings. These values leave out spin–orbit coupling, which narrows the ground state's gap by 0.21 eV. Unless it is said below, a deep level stays put while those edges move, so its depth changes by that edge's shift.", "The level (0/−1) is shallow: no deeper state of its hole was found by a search that began in PBEsol, and a hydrogen-like model with a calculated band mass of 0.65 free-electron masses binds it by roughly 0.051 eV. No positive state was found to be stable in the gap (though the crossing (+1/−1) lies only 0.14 eV inside the valence band).", "At a charge of −1, it has 6 Y at 3.13 Å, where Te had 6 Y at 3.22 Å.", "At a charge of +1 it or the atoms near it can rearrange, but the best such structure that was found misses being stable by 0.34 eV where it comes nearest: it has 6 Y at 3.18 to 3.46 Å and 1 Te at 3.27 Å, where Te had 6 Y at 3.22 Å, and lies 0.4 Å off the site, and one Te atom has moved 0.7 Å towards the defect's site.", "The remaining notes are on the crystal's structure and ground state.", "The crystal lies 74 meV per atom above another structure of this formula, one from the Materials Project in space group Fddd."]}, "run_times": {"this_property": ["Our DFT code, r²SCAN single point, 2 runs (5 atoms): 5 s (64 k-points) and 9 s (338 k-points) on 4 vCPUs (Intel Xeon).", "Our DFT code, r²SCAN single point with band energies, 4 runs (5 atoms): from 7 s (64 k-points, bands at 19 k-points) to 9 s (64 k-points, bands at 49 k-points) on 4 vCPUs (Intel Xeon), summing to 31 s.", "Our DFT code, HSE06 single point with band energies (5 atoms, 100 k-points, bands at 4 k-points): 80 s on 16 vCPUs (Intel Xeon).", "Our DFT code, r²SCAN DFPT Γ-point phonons, permittivity and Born charges with their ground state (5 atoms, 100 k-points, 500-point k-mesh for the density and further k-points of its own for the field's response): 71 s on 16 vCPUs (Intel Xeon).", "pydefect, finite-size charge corrections, 10 runs: 2 to 4 s each on 4 vCPUs (AMD EPYC), summing to 24 s.", "Its runs, timed or not, include those on the perfect crystal, and any on an element, but not those behind its hull of competing phases."]}}